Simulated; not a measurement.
{"formula": "YbAgGe", "space_group": "P-62m", "property": "the elastic constants, and the bulk, shear and Young's moduli", "method": {"name": "small strains, starting from the crystal as relaxed in vdW-DF3-opt2", "program": "VASP 6.6.1", "run_in": "vdW-DF3-opt2", "as_run": ["VASP strained the relaxed crystal, in vdW-DF3-opt2."], "in_general": "The cell is strained slightly along each independent direction, its atoms are relaxed, and the elastic constants are read from the stresses, in the ground state's own method and magnetic order. The moduli are Hill's means for a dense polycrystal at 0 K. They say how a perfect crystal gives at first, and nothing of when it yields or breaks. Our DFT code, VASP or ABINIT gives the forces and stresses, and our own scripts fit the constants to them. Outside our DFT code they also relax the atoms, and they correct VASP's stress for its cutoff."}, "notes": ["VASP strained the relaxed crystal, in vdW-DF3-opt2."], "structure": {"cell": {"a": 7.073, "c": 4.232}, "sites": [["Yb", "3f", 0.4211, 0, 0], ["Ag", "3g", 0.7534, 0, 0.5], ["Ge", "1a", 0, 0, 0], ["Ge", "2d", "1/3", "2/3", 0.5]], "relaxed_in": "vdW-DF3-opt2", "starting_structure": "a measured one from the Crystallography Open Database"}, "values": {"bulk_modulus_in_GPa": 77, "shear_modulus_in_GPa": 34, "Young's_modulus_in_GPa": 90}, "notes_on_the_results": {"notes": ["Elastic constants in GPa (atoms relaxed under strains of about 2%, x along a and y in the plane of a and b): C₁₁ = 112, C₁₂ = 50.2, C₁₃ = 66.3, C₃₃ = 107, C₄₄ = 52.0.", "A polycrystal, by Hill's mean: bulk modulus 77.4 GPa, shear modulus 34.5 GPa, Young's modulus 90.0 GPa, Poisson's ratio 0.31."]}, "run_times": {"this_calculation": ["The learned potential PET-OMat, finite-difference Hessian to precondition DFT's relaxation, 4 runs (9 atoms): 9 to 10 s each on 4 vCPUs (AMD EPYC), summing to 39 s.", "VASP, vdW-DF3-opt2 relaxation in a fixed cell for the elastic constants, 4 runs (9 atoms, 896 k-points, 3 steps): 16 to 90 min each on 16 vCPUs (AMD EPYC), summing to 3.4 h.", "Together these used 54 vCPU-hours."]}}